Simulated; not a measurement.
{"formula": "MgRu2P2", "space_group": "I4/mmm", "property": "band gap", "method": {"name": "HSE06, without phonons or spin–orbit coupling", "program": "dft", "known_error": "In our tests HSE06 closed several narrow gaps, of up to 0.3 eV, and an optical one of 0.75 eV. A zero can also be false where the real crystal has a lower symmetry."}, "structure": {"cell": {"a": 4.05, "c": 9.011}, "sites": [["Mg", "2a", 0, 0, 0], ["Ru", "4d", 0, 0.5, 0.25], ["P", "4e", 0, 0, 0.3749]], "relaxed_in": "r²SCAN", "starting_structure": "a calculated one from the Alexandria database"}, "values": {"band_gap_eV": 0.0}, "ground_state": {"method": "r²SCAN", "program": "dft", "energy_above_hull_meV_per_atom": 0, "band_gap_eV": 0.0, "magnetic_order": "none"}, "run_times": {"this_property": ["HSE06 single point with band energies (5 atoms, 243 k-points, bands at 8 k-points): 13 s on 16 vCPUs (AMD EPYC)."]}}